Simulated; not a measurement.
{"formula": "Rb2RhAgH6", "space_group": "P-3m1", "property": "relaxed structure and formation energy", "method": {"name": "r²SCAN", "program": "dft", "known_error": "On compounds other than oxides and halides in our tests, it missed measured formation enthalpies by 0.06 eV per atom and volumes by 1.6% on average. Its competing phases and elements may have used any of our builds. Put on one zero, their energies agreed within 0.13 meV per atom in nine of ten, but about one magnetic run in fifty ended in another state."}, "notes": ["A learned potential took the relaxation's first steps, and DFT finished it. No distortion of lower symmetry was looked for, except any that an order of spins or orbitals brings, so the crystal may be unstable against one.", "The hull is built from a list of measured and predicted phases of these elements, in the same method. Most of those were relaxed by a learned potential and then loosely by DFT, which in a few left the potential's cell as it was.", "In our tests the cohesive energies of 22 transition metals missed by 0.4 eV per atom on average, and a compound carries its elements' errors in proportion.", "The formation energy leaves out zero-point energy, which matters with so much hydrogen.", "The formation energy is relative to bcc Rb, fcc Rh, fcc Ag and H₂ molecules.", "Our list of phases has no other structure of this formula, so none was compared.", "The gap in r²SCAN is typically 20 to 30% too narrow, by our tests."], "structure": {"cell": {"a": 5.972, "c": 5.306}, "sites": [["Rb", "2d", "1/3", "2/3", 0.2329], ["Rh", "1a", 0, 0, 0], ["Ag", "1b", 0, 0, 0.5], ["H", "6i", 0.133, 0.867, 0.8205]], "relaxed_in": "r²SCAN", "before_relaxation": {"source": "a calculated one, made by putting other elements into a structure from the Materials Project or the Crystallography Open Database and relaxing it with the learned potential PET-OMat", "space_group": "P-3m1", "cell": {"a": 6.099, "c": 5.368}, "sites": [["Rb", "2d", "1/3", "2/3", 0.2161], ["Rh", "1a", 0, 0, 0], ["Ag", "1b", 0, 0, 0.5], ["H", "6i", 0.1303, 0.8697, 0.8202]]}}, "values": {"formation_energy_eV_per_atom": -0.296, "energy_above_hull_meV_per_atom": 7, "cohesive_energy_eV_per_atom": 2.68, "band_gap_eV": 2.66, "gap_is_direct": true, "least_direct_gap_eV": 2.66, "density_g_per_cm3": 3.93, "volume_Å3_per_atom": 16.39, "magnetic_order": "none", "dimensions_of_bonding": 3, "is_polar": false, "nearest_neighbours_Å": {"Rh–H": 1.67, "Ag–H": 2.19, "Rb–H": 3.01}, "neighbours": {"Rb": "9 H (3 at 3.01 and 6 at 3.02 Å)", "Rh": "6 H at 1.67 Å and 2 Ag at 2.65 Å (Ag–Rh–Ag 180°) [RhH₆ octahedron]", "Ag": "6 H at 2.19 Å and 2 Rh at 2.65 Å (Rh–Ag–Rh 180°)", "H": "1 Rh at 1.67 Å, 1 Ag at 2.19 Å and 3 Rb (1 at 3.01 and 2 at 3.02 Å)"}, "shortest_distances_of_other_pairs_Å": {"Rb–Rh": 3.66, "Rb–Ag": 3.73}, "lowest_mixture_of_other_formulas": [{"formula": "Rb2RhH7", "space_group": "Imm2", "share_of_atoms": 0.5, "formation_energy_eV_per_atom": -0.311, "structure_is_from": "our own calculations"}, {"formula": "Rb3Rh2H9", "space_group": "P6_3/mmc", "share_of_atoms": 0.233, "formation_energy_eV_per_atom": -0.348, "structure_is_from": "Alexandria"}, {"formula": "Rb3RhH6", "space_group": "Fm-3m", "share_of_atoms": 0.167, "formation_energy_eV_per_atom": -0.393, "structure_is_from": "Alexandria"}, {"formula": "Ag", "share_of_atoms": 0.1}], "energy_above_that_mixture_meV_per_atom": 7}, "notes_on_the_results": {"notes": ["Through its 6 H, Rh shares faces with 2 Ag. Through its 6 H, Ag shares faces with 2 Rh. That count leaves out Rb.", "The relaxed crystal is itself among the listed phases, one from Alexandria.", "No moments survive from a start with parallel spins.", "The band gap is direct, at L."]}, "run_times": {"relaxation_and_ground_state": ["The learned potential PET-MAD, first guess at the structure, which DFT may not use (10 atoms): 14 s on 4 vCPUs (Intel Xeon).", "r²SCAN single point, 2 runs (10 atoms): 4 s (80 k-points, spin-polarised) and 7 s (336 k-points) on 4 vCPUs (AMD EPYC).", "r²SCAN relaxation (10 atoms, 80 k-points, 5 steps): 5 s on 4 vCPUs (AMD EPYC).", "r²SCAN single point with band energies, 2 runs (10 atoms, 80 k-points): 3 s (bands at 6 k-points) and 5 s (bands at 52 k-points) on 4 vCPUs (AMD EPYC).", "Together these used 2.5 vCPU-minutes."]}}